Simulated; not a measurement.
{"formula": "SnSe", "space_group": "Cmcm", "property": "point defect", "of": {"defect": "interstitial H"}, "method": {"name": "HSE06 supercell at one k-point, with the atoms held where r²SCAN+rVV10 left them after a search in PBEsol, and corrected for its size", "program": "VASP 6.6.1, with our DFT code for the band gap and the permittivities, and pydefect 0.10.1 for the correction", "known_error": "Hydrogen's levels were 0.09 eV from measured ones on average in eight semiconductors."}, "notes": ["Only the nearest neighbours are listed, so longer bonds may be left out.", "A shallow level's depth isn't the hybrid's own, since the model takes its mass and permittivity from the study in r²SCAN.", "The remaining notes are on the crystal's structure and ground state.", "A real form can lie above another if it is made at high pressure or temperature. DFT can also misrank two forms, as r²SCAN puts rutile above anatase, and hcp Co above bcc."], "caution": "Some of these results are doubtful; see the notes after them.", "values": {"host_band_gap_eV": 0.48, "stable_charges": [1, 0], "transition_levels": [{"charges": "+1/0", "above_valence_band_eV": 0.48, "below_conduction_band_eV": 0.0, "kind": "shallow donor"}]}, "structure": {"cell": {"a": 4.249, "b": 11.787, "c": 4.224}, "sites": [["Sn", "4c", 0, 0.1252, 0.25], ["Se", "4c", 0, 0.3547, 0.25]], "relaxed_in": "r²SCAN+rVV10", "starting_structure": "a calculated one from the Materials Project"}, "ground_state": {"method": "r²SCAN+rVV10", "program": "our DFT code", "energy_above_hull_meV_per_atom": 20, "magnetic_order": "none"}, "notes_on_the_results": {"notes": ["By its imaginary polar vibration the perfect crystal would distort at 0 K, and these numbers are for the undistorted form.", "Charges from +1 to −1 were calculated, in a supercell of 48 atoms whose images lie 11.8 Å apart. There, at one mean-value k-point, away from Γ, VASP relaxed twelve defect structures with PBEsol, and then, with r²SCAN+rVV10, the best at each charge that the defect held. A relaxation stops, often at its first step in the second functional, once it is predicted to gain under 4 meV more in the first or 8 meV in the second, and that gain is counted. One that runs out of steps may have up to 50 meV left. The size correction (after Kumagai and Oba) uses a static permittivity taken as 21 to over 200 by axis. In our DFT code's perturbation theory with r²SCAN a polar vibration is imaginary, at 68i cm⁻¹, so the crystal has no static permittivity of its own, and that vibration is taken as real and very soft.", "VASP then ran HSE06 on three of the defect's structures and on the perfect cell, with the atoms held. Those are the states that were stable in r²SCAN or might become so, and the hybrid hasn't tested any other charge. The valence-band top is the perfect cell's highest level, moved by r²SCAN's step from its k-point to the true top, and the gap of 0.5 eV is HSE06's by our DFT code. These values leave out spin–orbit coupling, which narrows the ground state's gap by 0.03 eV.", "As the Fermi level rises through the gap, the defect's charge goes from +1 to 0. (+1/0) is shallow: no deeper state of its electron was found, and a hydrogen-like model with a calculated band mass of 0.2 free-electron masses binds it by under 0.01 eV. No negative state was found to be stable in the gap (though the crossing (+1/−1) lies only 0.11 eV inside the conduction band).", "Counting from the valence-band top, the study from r²SCAN+rVV10's energies, in the same gap, has (+1/−1) at 0.47 eV.", "At a charge of +1, it has 1 Se at 1.50 Å.", "The remaining notes are on the crystal's structure and ground state.", "The crystal lies 20 meV per atom above another structure of this formula, one from the Materials Project in space group Pnma.", "In r²SCAN+rVV10, a gap as narrow as this crystal's is often half the real one, or less."]}, "run_times": {"this_property": ["Our DFT code, r²SCAN single point, 2 runs (4 atoms): 4 s (120 k-points) and 7 s (420 k-points) on 4 vCPUs (AMD EPYC).", "Our DFT code, r²SCAN single point with band energies, 4 runs (4 atoms): from 5 s (192 k-points, bands at 4 k-points) to 12 s (216 k-points, bands at 203 k-points) on 4 vCPUs (AMD EPYC), summing to 30 s.", "Our DFT code, HSE06 single point with band energies (4 atoms, 189 k-points, bands at 10 k-points): 87 s on 16 vCPUs (AMD EPYC).", "Our DFT code, r²SCAN DFPT Γ-point phonons, permittivity and Born charges with their ground state (4 atoms, 420 k-points, 990-point k-mesh for the density and further k-points of its own for the field's response): 77 s on 16 vCPUs (AMD EPYC).", "pydefect, finite-size charge corrections, 14 runs: 2 to 3 s each on 4 vCPUs (AMD EPYC), summing to 41 s.", "Its runs, timed or not, include those on the perfect crystal, and the semilocal search for the defect's structures."]}}